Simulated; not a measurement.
{"formula": "Ta2OTe4Br10", "space_group": "P-1", "property": "Bader charges", "method": {"name": "r²SCAN+rVV10, with Bader's analysis of the density", "program": "our DFT code", "known_error": "In our tests on over 100 crystals, our DFT code's and VASP's mean charges of an element differed by 0.01 e in the median, and by about 0.3 e at most, in perchlorates, where our DFT code's match a calculation with all the electrons."}, "notes": ["Sites are numbered by element in the order of the structure's list, and are given only where an element's atoms differ by 0.05 e or more.", "A Bader charge is not an oxidation state: in a salt it's usually smaller, and in an alloy it also counts how the atoms share the space.", "Our own script averages the atoms' charges, and gives any maximum of the density on a bond between two like atoms of a non-metal or metalloid to those atoms.", "The values leave out spin–orbit coupling."], "caution": "The crystal's structure or ground state is in some doubt; see the notes after the results.", "structure": {"cell": {"a": 6.898, "b": 8.755, "c": 9.19, "alpha": 98.13, "beta": 86.6, "gamma": 105.94}, "sites": [["Ta", "2i", 0.0093, 0.8577, 0.1329], ["O", "1a", 0, 0, 0], ["Te", "2i", 0.3222, 0.4034, 0.3386], ["Te", "2i", 0.4222, 0.6934, 0.5055], ["Br", "2i", 0.0219, 0.6595, 0.3206], ["Br", "2i", 0.1241, 0.9738, 0.6609], ["Br", "2i", 0.1628, 0.6964, 0.9409], ["Br", "2i", 0.3398, 0.3042, 0.9256], ["Br", "2i", 0.3665, 0.0219, 0.2096]], "relaxed_in": "r²SCAN+rVV10", "starting_structure": "a calculated one from the Materials Project"}, "values": {"mean_charges_e": {"Ta": 2.47, "O": -1.11, "Te": 0.35, "Br": -0.52}, "charges_of_unlike_sites_e": {"Br1": -0.59, "Br2": -0.52, "Br3": -0.48, "Br4": -0.49, "Br5": -0.53}, "mean_basin_volumes_Å3": {"Ta": 11.6, "O": 13.8, "Te": 35.7, "Br": 34.8}}, "ground_state": {"method": "r²SCAN+rVV10", "program": "our DFT code", "energy_above_hull_meV_per_atom": 4, "magnetic_order": "none"}, "notes_on_the_results": {"notes": ["The remaining notes are on the crystal's structure and ground state.", "In our tests on crystals of molecules, so narrow a gap in r²SCAN+rVV10 was typically 25 to 40% narrower than HSE06's."]}, "run_times": {"this_property": ["Our DFT code, r²SCAN+rVV10 single point with Bader charges (17 atoms, 80 k-points): 26 s on 16 vCPUs (AMD EPYC)."]}}